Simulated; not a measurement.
{"formula": "GaC3H7S2", "space_group": "P-1", "property": "effective masses", "method": {"name": "r²SCAN+rVV10 without spin–orbit coupling or phonons, as the bare bands' conductivity masses, averaged over each edge's carriers at 300 K", "program": "The DFT code and BoltzTraP2 26.3.1"}, "notes": ["A carrier's mass is the harmonic mean over directions.", "The distance to the next band is the least at one k-point, among the states within 0.1 eV of the edge.", "Coordinates of k are in the reciprocal axes of the conventional cell.", "The remaining notes are on the crystal's structure and ground state.", "In a crystal of molecules, the gap in r²SCAN+rVV10 was typically 35 to 45% narrower than by G₀W₀ in our tests."], "caution": "Some of these results are doubtful; see the notes after them.", "structure": {"cell": {"a": 6.476, "b": 6.624, "c": 7.07, "alpha": 73.87, "beta": 81.18, "gamma": 84.93}, "sites": [["Ga", "2i", 0.1429, 0.2836, 0.0187], ["C", "2i", 0.2071, 0.0657, 0.2528], ["C", "2i", 0.2284, 0.5686, 0.6011], ["C", "2i", 0.3262, 0.6926, 0.7122], ["H", "2i", 0.0627, 0.6141, 0.5953], ["H", "2i", 0.0925, 0.9447, 0.2885], ["H", "2i", 0.2009, 0.1305, 0.3797], ["H", "2i", 0.3071, 0.6053, 0.4479], ["H", "2i", 0.2996, 0.8615, 0.6483], ["H", "2i", 0.3628, -0.0061, 0.2237], ["H", "2i", 0.4944, 0.6569, 0.7052], ["S", "2i", 0.226, 0.6373, 0.978], ["S", "2i", 0.2611, 0.284, 0.7044]], "relaxed_in": "r²SCAN+rVV10", "starting_structure": "a measured one from the Crystallography Open Database"}, "values": {"electron_mass_mₑ": 0.8, "electron_masses_by_direction_mₑ": {"at 17° from [1−1−1]": 0.53, "at 3° from [11−1]": 0.73, "at 20° from [1−11]": 2.1}, "electron_density_of_states_mass_mₑ": 0.89, "effective_density_of_conduction_states_at_300_K_per_cm3": 2.1e+19, "conduction_bottom_at": "zone-boundary point k = (0, 0.5, 0.5)", "distance_to_the_next_conduction_band_eV": 0.82, "hole_mass_mₑ": 4.0, "hole_masses_by_direction_mₑ": {"at 16° from a": 2.1, "at 16° from the normal to the ab plane": 4.9, "at 5° from b": 14}, "hole_density_of_states_mass_mₑ": 6.3, "effective_density_of_valence_states_at_300_K_per_cm3": 3.9e+20, "valence_top_at": "near k = (−0.11, 0.29, 0.01)", "distance_to_the_next_valence_band_eV": 0.25}, "ground_state": {"method": "r²SCAN+rVV10", "program": "dft", "energy_above_hull_meV_per_atom": 113, "magnetic_order": "none"}, "notes_on_the_results": {"on_the_method": {"known_error": "We have no test on crystals of molecules or on bands as narrow as its holes', whose masses depend strongly on the functional, and whose real carriers often hop as small polarons."}}, "run_times": {"this_property": ["r²SCAN+rVV10 single point with band energies, 6 runs (26 atoms, 36 k-points): from 6 s (bands at 1 k-point) to 20 s (bands at 278 k-points) on 16 vCPUs (AMD EPYC), summing to 75 s.", "BoltzTraP2, band interpolation and Boltzmann transport (26 atoms, 3 bands, 603 irreducible k-points): 8 s on 4 vCPUs (AMD EPYC).", "Together these used 21 vCPU-minutes."]}}